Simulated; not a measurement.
{"formula": "C18H15FO", "space_group": "Pc", "property": "orbital make-up of the electronic states", "method": {"name": "r²SCAN+rVV10, with Löwdin's projections of the states", "program": "our DFT code", "known_error": "In our tests on 61 crystals, our DFT code and VASP agreed within 0.05 eV on a centre and 1 point on a share nine times in ten, but another choice of orbitals often changes a share by 10 to 60% of itself, and typically moves a centre by 0.1 eV, or by 0.3 for an early metal's d and 0.7 for a metal's p."}, "notes": ["Our DFT code projects the states on free atoms' orbitals, made orthogonal by Löwdin's method, and our own script averages over energy, so counts and shares are approximate.", "A shell's centre is the mean energy of the middle 80% of its filled states, over all its element's atoms, and its marks are the means around their 10% and 90% points. Its count includes its share of the bonds, so a formally empty shell has one too.", "What a shell has below the lowest energy that is counted, as in the 2s bands of N, O and F, is left out, so its count can be short.", "Energies are from the valence-band top, and states are counted down to −12 eV. A shell may have gaps between its marks, so its centre is a mean and needn't be a level. Weight in a distant band can pull a mark far out, and the centre too.", "The shares of the highest filled and the lowest empty state are means over any states that are degenerate with them. Those within 0.3 eV can differ, since a flatter band nearby can outweigh that state.", "The rest of the states lies in shells that aren't named, such as most elements' outer s, or in no orbital, as between the atoms.", "The remaining notes are on the crystal's structure and ground state.", "In a crystal of molecules, the gap in r²SCAN+rVV10 was typically 35 to 45% narrower than by G₀W₀ in our tests."], "values": {"filled_shells": {"C 2p": {"electrons_per_atom": 2.8, "centre_eV": -4.4, "lower_mark_eV": -9.1, "upper_mark_eV": -0.7}, "H 1s": {"electrons_per_atom": 0.7, "centre_eV": -5.37, "lower_mark_eV": -9.6, "upper_mark_eV": -2.6}, "O 2p": {"electrons_per_atom": 4.4, "centre_eV": -3.43, "lower_mark_eV": -8.0, "upper_mark_eV": -0.6}, "F 2p": {"electrons_per_atom": 5.3, "centre_eV": -4.8, "lower_mark_eV": -8.2, "upper_mark_eV": -2.5}}, "shares_within_0.3_eV_of_the_valence_band_top_percent": {"C 2p": 96, "O 2p": 2, "the rest": 1}, "shares_within_0.3_eV_of_the_conduction_band_bottom_percent": {"C 2p": 92, "O 2p": 1, "H 1s": 1, "the rest": 5}, "shares_of_the_highest_filled_state_percent": {"C 2p": 97, "O 2p": 2, "the rest": 1}, "shares_of_the_lowest_empty_state_percent": {"C 2p": 92, "O 2p": 2, "H 1s": 1, "the rest": 6}}, "structure": {"cell": {"a": 5.565, "b": 8.823, "c": 13.222, "beta": 100.02}, "sites": [["C", "2a", 0, 0.0185, 0], ["C", "2a", 0.0263, 0.1988, 0.3909], ["C", "2a", 0.111, 0.0558, 0.428], ["C", "2a", 0.1378, 0.2747, 0.3164], ["C", "2a", 0.2298, 0.3404, 0.2524], ["C", "2a", 0.2621, 0.3071, 0.688], ["C", "2a", 0.2941, 0.44, -0.0027], ["C", "2a", 0.3306, 0.1609, 0.7201], ["C", "2a", 0.3409, 0.4136, 0.1734], ["C", "2a", 0.4289, 0.4263, 0.7063], ["C", "2a", 0.5436, 0.316, 0.1405], ["C", "2a", 0.5481, 0.3696, 0.0319], ["C", "2a", 0.5666, 0.1318, 0.771], ["C", "2a", 0.6668, 0.396, 0.7556], ["C", "2a", 0.7343, 0.2495, 0.7878], ["C", "2a", 0.7214, 0.1907, 0.5007], ["C", "2a", 0.8058, 0.0488, 0.5366], ["C", "2a", 0.8298, 0.2656, 0.4282], ["H", "2a", 0.0666, 0.1284, 0.029], ["H", "2a", 0.0788, 0.3293, 0.6477], ["H", "2a", 0.1884, 0.3857, 0.9298], ["H", "2a", 0.1998, 0.0692, 0.7047], ["H", "2a", 0.2643, 0.0049, 0.4001], ["H", "2a", 0.3064, 0.4389, 0.4816], ["H", "2a", 0.5849, 0.2741, 0.9846], ["H", "2a", 0.5706, 0.2425, 0.5301], ["H", "2a", 0.6202, 0.0177, 0.796], ["H", "2a", 0.6947, 0.4519, 0.0327], ["H", "2a", 0.7192, 0.32, 0.1916], ["H", "2a", 0.7201, 0.0085, 0.0932], ["H", "2a", 0.7643, 0.3761, 0.4003], ["H", "2a", 0.8033, 0.4848, 0.7686], ["H", "2a", 0.9197, 0.2271, 0.8255], ["O", "2a", 0.1621, 0.4178, 0.0805], ["F", "2a", 0.4642, 0.1652, 0.1385]], "relaxed_in": "r²SCAN+rVV10", "starting_structure": "a measured one from the Crystallography Open Database"}, "ground_state": {"method": "r²SCAN+rVV10", "program": "our DFT code", "energy_above_hull_meV_per_atom": 247, "magnetic_order": "none"}, "notes_on_the_results": {"notes": ["The remaining notes are on the crystal's structure and ground state.", "Its volume ends 5% smaller than in the measured structure from which it began. The calculation leaves out thermal and zero-point expansion."]}, "run_times": {"this_property": ["Our DFT code, r²SCAN+rVV10 single point with density of states (70 atoms, 45 k-points, 350-point k-mesh for the density of states): 4.5 min on 16 vCPUs (Intel Xeon)."]}}